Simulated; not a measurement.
{"material": "amorphous Hf₅₆Ta₃₉Si₅ oxide", "family": "amorphous high-κ oxides", "design": {"base": "Hf", "second": "Si", "second_percent": 5, "third": "Ta", "third_percent": 39, "fourth": null, "fourth_percent": 0, "nitrogen": 0}, "nominal_atomic_percent": {"Hf": 17.53, "O": 68.7, "Si": 1.56, "Ta": 12.21}, "method": "One cell of this glass, which learned potentials quenched from the melt and DFT then relaxed. One cell's values scatter about the glass's. Springs kept the hot anions from pairing. So fast a quench leaves more disorder than a real glass has, and the composition may really crystallise or unmix. VASP then calculated the cells in r²SCAN+rVV10 at one k-point, without spin. A cell counts as relaxed if no force is over 0.15 eV/Å. A learned potential proposes how the ions follow a strain or a field, and directions in which it slides are pinned. That can leave one cell's modulus a fifth too high. The moduli are Voigt's averages, an upper bound. Neighbours are counted within 1.32 times the cation's usual distance to its three nearest anions, and their means are over the cations. The mean bond length averages each kind of bond's median. The formation energy is from the elements' crystals and molecules, whose runs had their own cutoff and k-meshes, with no correction. The electrons' responses are plain r²SCAN's. The spectrum is of independent electrons on a finer mesh, with the empty bands raised by HSE06's shift. Tauc's line is fitted where α is 30,000 to 200,000 per cm, and no gap is given where it ends well below the cells' lowest transitions. The index is at 633 nm, from ε∞ in a finite field, with that spectrum's dispersion.", "check_against_measurements": {"summary": "Against measurements on dense films and bulk glasses of oxides and oxynitrides, this method's mean error, and its root-mean-square error in a change, were: density 1% low and 5% (45 cases); Young's modulus 18% low and 21% (29 cases); index 1% high and 3% (34 cases); dielectric constant κ 3% low and 37% (76 cases); Tauc gap 13% low and 23% (31 cases, and 1 with no value). Over amorphous materials of all sorts, they were 1% high and 2% for 50 bond lengths, and 1% high and 13% for 53 coordination numbers. No formation energy or thermal conductivity was compared.", "properties": {"density": {"bar": "met", "least_change_taken_as_resolved": "12%"}, "Young's modulus": {"bar": "missed, with an error in a change of 21% (23% among films), against a bar of 11% and 64% for predicting no change", "least_change_taken_as_resolved": "26%"}, "refractive index": {"bar": "missed, with an error in a change of 4.1% among films, against a bar of 3.5% and 19% for predicting no change", "least_change_taken_as_resolved": "7%"}, "dielectric constant κ": {"bar": "missed, with an error in a change of 37% (45% among films), against a bar of 15% and 90% for predicting no change", "least_change_taken_as_resolved": "57%"}, "Tauc gap": {"bar": "missed, with an error in a change of 23%, against a bar of 9% and 39% for predicting no change", "least_change_taken_as_resolved": "26%"}, "mean bond length": {"bar": "missed, with an error in a change of 2.7% among films, against a bar of 2% and 22% for predicting no change", "least_change_taken_as_resolved": "4%"}, "mean coordination number": {"bar": "missed, with an error in a change of 13% (15% among films), against a bar of 10% and 69% for predicting no change", "least_change_taken_as_resolved": "17%"}}}, "atoms_in_the_cell": {"Hf": 17, "O": 68, "Si": 2, "Ta": 12}, "density_g_per_cm3": 8.037, "youngs_modulus_gpa": 106.462, "mean_coordination": 5.613, "mean_bond_length_angstrom": 2.006, "formation_energy_ev_per_atom": -3.362, "static_dielectric_constant": 16.971, "refractive_index": 2.037, "tauc_gap_ev": 4.963, "bulk_modulus_gpa": 90.943, "shear_modulus_gpa": 40.793, "electronic_dielectric_constant": 4.015, "hse06_gap_between_levels_at_gamma_ev": 4.879, "failures": [], "structure_from_the_learned_potential": {"cubic_cell_side_angstrom": 10.974, "positions_angstrom": {"Hf": [[8.608, 4.557, 6.721], [8.975, 7.766, 5.955], [0.882, 1.118, 9.536], [1.268, 3.86, 1.494], [0.72, 5.285, 4.447], [0.686, 6.167, 7.387], [7.35, 8.485, 3.005], [9.171, 10.48, 0.157], [5.88, 10.047, 5.562], [1.186, 9.309, 7.894], [6.586, 5.146, 4.32], [3.783, 7.549, 6.075], [2.699, 3.719, 7.177], [2.861, 9.71, 3.232], [7.222, 1.141, 2.532], [6.168, 2.133, 6.913], [4.703, 8.257, 8.941]], "O": [[8.166, 2.888, 10.05], [4.17, 9.106, 4.697], [8.1, 4.723, 3.094], [7.719, 6.063, 5.671], [2.854, 8.157, 7.792], [10.948, 8.116, 6.837], [8.535, 7.125, 7.861], [7.198, 8.623, 5.133], [4.977, 4.245, 3.198], [6.615, 8.102, 1.101], [3.374, 2.972, 5.225], [6.136, 6.856, 3.268], [2.411, 5.027, 3.157], [6.621, 8.784, 9.282], [8.219, 2.447, 7.355], [9.115, 9.382, 1.921], [0.63, 8.391, 0.989], [7.194, 4.776, 8.234], [1.097, 4.297, 6.173], [1.597, 5.592, 0.545], [2.138, 5.125, 8.398], [10.77, 0.546, 0.123], [4.615, 0.813, 6.232], [10.035, 4.856, 8.402], [10.902, 10.901, 8.024], [2.137, 1.84, 7.481], [5.2, 8.873, 6.995], [5.049, 1.189, 0.55], [8.795, 9.586, 7.042], [3.046, 7.715, 2.838], [3.28, 0.649, 3.901], [9.425, 8.693, 10.245], [9.087, 1.438, 3.111], [7.29, 5.572, 0.729], [5.423, 3.836, 10.29], [4.527, 6.047, 4.922], [4.499, 10.191, 9.47], [2.715, 1.676, 10.187], [7.155, 0.408, 6.45], [2.074, 10.225, 6.272], [9.537, 4.308, 0.774], [3.119, 10.24, 1.378], [10.253, 2.128, 8.686], [1.933, 6.627, 5.682], [5.627, 1.801, 3.541], [6.057, 1.619, 8.865], [0.73, 7.416, 9.161], [9.201, 7.954, 3.882], [9.614, 3.495, 5.32], [0.559, 3.105, 10.677], [2.795, 2.688, 1.956], [7.161, 3.009, 1.441], [5.637, 6.594, 10.012], [3.314, 7.854, 10.478], [6.607, 10.33, 3.338], [10.192, 5.948, 5.868], [0.875, 9.56, 3.568], [1.111, 1.574, 4.819], [8.469, 10.868, 9.178], [0.217, 6.662, 3.069], [7.538, 0.593, 0.648], [4.702, 3.651, 7.627], [6.761, 3.667, 5.7], [0.207, 3.627, 3.185], [4.731, 6.419, 7.659], [1.866, 10.274, 9.643], [4.69, 6.098, 1.274], [9.77, 0.796, 5.699]], "Si": [[6.091, 6.656, 0.636], [8.068, 4.393, 1.52]], "Ta": [[6.374, 2.217, 10.568], [1.619, 7.299, 10.793], [10.691, 8.415, 2.694], [3.972, 2.636, 3.455], [3.587, 0.139, 10.747], [2.668, 0.921, 5.812], [10.312, 2.072, 4.421], [5.509, 5.034, 8.75], [8.332, 8.761, 8.746], [9.068, 0.685, 7.472], [3.993, 6.138, 3.024], [9.847, 3.612, 9.848]]}}, "structure_relaxed_by_dft": {"cubic_cell_side_angstrom": 10.947, "positions_angstrom": {"Hf": [[8.57, 4.563, 6.716], [8.95, 7.744, 5.912], [0.908, 1.127, 9.489], [1.242, 3.866, 1.487], [0.721, 5.272, 4.442], [0.652, 6.134, 7.387], [7.327, 8.474, 2.997], [9.153, 10.46, 0.16], [5.855, 10.036, 5.532], [1.186, 9.281, 7.869], [6.544, 5.133, 4.322], [3.781, 7.52, 6.071], [2.692, 3.729, 7.147], [2.835, 9.681, 3.245], [7.156, 1.135, 2.518], [6.142, 2.123, 6.907], [4.71, 8.248, 8.916]], "O": [[8.147, 2.871, 10.031], [4.158, 9.07, 4.678], [8.082, 4.735, 3.102], [7.681, 6.061, 5.655], [2.87, 8.157, 7.778], [10.938, 8.086, 6.8], [8.571, 7.075, 7.832], [7.19, 8.614, 5.114], [4.95, 4.24, 3.161], [6.608, 8.103, 1.088], [3.349, 2.989, 5.211], [6.099, 6.843, 3.251], [2.393, 4.999, 3.131], [6.637, 8.749, 9.235], [8.186, 2.443, 7.338], [9.082, 9.386, 1.939], [0.632, 8.408, 0.99], [7.177, 4.764, 8.242], [1.058, 4.275, 6.18], [1.569, 5.6, 0.533], [2.154, 5.14, 8.381], [10.756, 0.549, 0.107], [4.601, 0.812, 6.211], [10.028, 4.844, 8.376], [10.894, 10.872, 7.994], [2.127, 1.847, 7.475], [5.198, 8.845, 6.963], [5.051, 1.18, 0.617], [8.798, 9.548, 7.013], [3.005, 7.695, 2.809], [3.271, 0.66, 3.895], [9.428, 8.657, 10.251], [9.024, 1.425, 3.103], [7.308, 5.57, 0.715], [5.407, 3.821, 10.287], [4.516, 6.026, 4.9], [4.536, 10.171, 9.471], [2.74, 1.686, 10.157], [7.14, 0.392, 6.454], [2.071, 10.182, 6.231], [9.546, 4.276, 0.795], [3.102, 10.222, 1.395], [10.229, 2.121, 8.64], [1.936, 6.578, 5.674], [5.612, 1.822, 3.569], [6.03, 1.594, 8.855], [0.73, 7.411, 9.13], [9.156, 7.887, 3.847], [9.551, 3.474, 5.313], [0.582, 3.094, 10.625], [2.751, 2.667, 1.932], [7.146, 3.011, 1.452], [5.638, 6.586, 9.978], [3.331, 7.838, 10.458], [6.546, 10.303, 3.334], [10.152, 5.925, 5.835], [0.852, 9.539, 3.589], [1.099, 1.568, 4.809], [8.474, 10.819, 9.161], [0.22, 6.636, 3.053], [7.518, 0.6, 0.63], [4.694, 3.62, 7.615], [6.73, 3.67, 5.701], [0.196, 3.606, 3.191], [4.717, 6.397, 7.631], [1.889, 10.253, 9.621], [4.689, 6.093, 1.254], [9.742, 0.794, 5.679]], "Si": [[6.098, 6.647, 0.625], [8.065, 4.387, 1.531]], "Ta": [[6.37, 2.197, 10.557], [1.623, 7.31, 10.766], [10.661, 8.394, 2.682], [3.934, 2.632, 3.434], [3.59, 0.139, 10.734], [2.643, 0.922, 5.805], [10.268, 2.081, 4.387], [5.48, 5.014, 8.75], [8.358, 8.717, 8.727], [9.045, 0.679, 7.442], [3.986, 6.125, 2.995], [9.837, 3.596, 9.822]]}}, "run_times": ["melt and quench on the learned potential PET-MAD-S 1.6 (with VASP's single points, to correct its pressure), 6 runs (99 atoms): 5,864 to 8,347 s each on 4 vCPUs (AMD EPYC).", "r²SCAN+rVV10 relaxation in VASP, 6 runs (99 atoms): 377 to 1,571 s each on 16 vCPUs (AMD EPYC, Intel Xeon).", "r²SCAN response to a field in VASP, 4 runs (99 atoms): 1,321 to 2,282 s each on 16 vCPUs (AMD EPYC, Intel Xeon).", "r²SCAN+rVV10 force constants in VASP, 4 runs (99 atoms): 435 to 978 s each on 16 vCPUs (AMD EPYC, Intel Xeon).", "r²SCAN+rVV10 elastic constants in VASP, 6 runs (99 atoms): 619 to 1,515 s each on 16 vCPUs (AMD EPYC, Intel Xeon).", "HSE06 levels in VASP, 4 runs (99 atoms): 188 to 252 s each on 16 vCPUs (AMD EPYC, Intel Xeon).", "r²SCAN optical spectrum in VASP, 4 runs (99 atoms): 729 to 1,158 s each on 16 vCPUs (AMD EPYC)."]}